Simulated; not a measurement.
{"formula": "NaLiSiF6", "space_group": "P312", "property": "effective masses", "method": {"name": "r²SCAN without spin–orbit coupling or phonons, as the bare bands' conductivity masses, averaged over each edge's carriers at 300 K", "program": "The DFT code and BoltzTraP2 26.3.1", "known_error": "We have no test on bands as narrow as its holes', whose masses depend strongly on the functional, and whose real carriers often hop as small polarons, while in our tests the electrons' masses of 12 semiconductors were 8% off HSE06's."}, "notes": ["A carrier's mass is the harmonic mean over directions.", "The distance to the next band is the least at one k-point, among the states within 0.1 eV of the edge.", "The remaining notes are on the crystal's structure and ground state.", "The gap of a halide in r²SCAN is typically 25 to 35% too narrow, by our tests."], "structure": {"cell": {"a": 4.918, "c": 4.785}, "sites": [["Na", "1a", 0, 0, 0], ["Li", "1d", "1/3", "2/3", 0.5], ["Si", "1f", "2/3", "1/3", 0.5], ["F", "6l", 0.3892, 0.0451, 0.7024]], "relaxed_in": "r²SCAN", "starting_structure": "a calculated one from the Alexandria database"}, "values": {"electron_mass_mₑ": 0.62, "electron_masses_by_direction_mₑ": {"in the ab plane": 0.63, "along c": 0.61}, "electron_density_of_states_mass_mₑ": 0.62, "effective_density_of_conduction_states_at_300_K_per_cm3": 1.2e+19, "conduction_bottom_at": "Γ", "distance_to_the_next_conduction_band_eV": 4.52, "hole_mass_mₑ": 36, "hole_masses_by_direction_mₑ": {"in the ab plane": 35, "along c": 37}, "hole_density_of_states_mass_mₑ": 37, "effective_density_of_valence_states_at_300_K_per_cm3": 5.7e+21, "valence_top_at": "M", "distance_to_the_next_valence_band_eV": 0.0}, "ground_state": {"method": "r²SCAN", "program": "dft", "energy_above_hull_meV_per_atom": 0, "magnetic_order": "none"}, "run_times": {"this_property": ["r²SCAN single point with band energies, 4 runs (9 atoms, 5×5×5 k-mesh): from 6 s (bands at 37 k-points) to 12 s (bands at 88 k-points) on 4 vCPUs (Intel Xeon), summing to 35 s.", "r²SCAN single point with band energies, 2 runs (9 atoms, 5×5×5 k-mesh, bands at 320 k-points): 5 to 10 s each on 16 vCPUs (Intel Xeon).", "BoltzTraP2, band interpolation and Boltzmann transport (9 atoms, 5 bands, 218 irreducible k-points): 7 s on 4 vCPUs (Intel Xeon).", "Together these used 6.8 vCPU-minutes."]}}